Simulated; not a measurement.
{"series": "Ions by the loss of X from MoF2X, in the gas", "what_changes": "the ligand X", "about": "These values are gathered from the members' own records, and the series may have further members that aren't given here. A pair of members is compared in the methods that have both. The methods disagree on it if two put it in opposite orders, each by more than any stated margin, and it's otherwise too close to tell if one is within that margin. Signs are counted likewise. A percentage is null where the mean size is within the margin. Agreement between methods doesn't show that they're right.", "quantities": [{"quantity": "the threshold at 0 K of dissociative attachment, with the electron on what is lost, in eV", "methods_and_checks": ["A threshold is the least energy that an electron has to bring for the parts at rest, with no barrier or resonance calculated, and a negative one means that the step gives out energy. Single points in PySCF, in a triple-zeta basis with diffuse functions (quadruple zeta for CCSD(T)), on ωB97X-D3(BJ) structures, with a shared spin–orbit shift and, unless the value is vertical, zero-point energy. A member may never have been made. Each ion has the lowest form that any start reached. Other isomers weren't searched for, and may lie lower. Thresholds of attachment aren't checked against measurements."], "members": [{"member": "e⁻ + MoCpF2 → MoF2 + Cp⁻ (X = Cp)", "note": "The methods disagree on the spin of MoCpF2: the doublet is lower in ωB97M-V, by up to 0.04 eV. The relaxed MoCpF2 is taken as the quartet in every method. ", "ωB97M-V": 1.79, "PBE0-D3(BJ)": 1.8, "r²SCAN-D4": 1.76, "B2GP-PLYP-D3(BJ)": 1.86, "CCSD(T)": 1.86}, {"member": "e⁻ + MoHF2 → MoF2 + H⁻ (X = H)", "ωB97M-V": 1.94, "PBE0-D3(BJ)": 2.01, "r²SCAN-D4": 1.97, "B2GP-PLYP-D3(BJ)": 2.11, "CCSD(T)": 1.95}, {"member": "e⁻ + MoMeF2 → MoF2 + CH3⁻ (X = Me)", "ωB97M-V": 2.59, "PBE0-D3(BJ)": 2.69, "r²SCAN-D4": 2.64, "B2GP-PLYP-D3(BJ)": 2.66, "CCSD(T)": 2.55}, {"member": "e⁻ + MoF3 → MoF2 + F⁻ (X = F)", "ωB97M-V": 2.11, "PBE0-D3(BJ)": 2.11, "r²SCAN-D4": 2.19, "B2GP-PLYP-D3(BJ)": 2.07, "CCSD(T)": 2.07}, {"member": "e⁻ + MoF2Cl → MoF2 + Cl⁻ (X = Cl)", "ωB97M-V": 0.58, "PBE0-D3(BJ)": 0.63, "r²SCAN-D4": 0.64, "B2GP-PLYP-D3(BJ)": 0.65, "CCSD(T)": 0.59}, {"member": "e⁻ + MoF2(NH2) → MoF2 + NH2⁻ (X = NH2, amido)", "ωB97M-V": 3.08, "PBE0-D3(BJ)": 3.16, "r²SCAN-D4": 3.13, "B2GP-PLYP-D3(BJ)": 3.13, "CCSD(T)": 3.05}, {"member": "e⁻ + MoF2(OH) → MoF2 + OH⁻ (X = OH, hydroxo)", "ωB97M-V": 2.72, "PBE0-D3(BJ)": 2.77, "r²SCAN-D4": 2.79, "B2GP-PLYP-D3(BJ)": 2.72, "CCSD(T)": 2.67}], "agreement": {"margin": 0.05, "all methods": {"on_each_member's_sign": {"agree": 7, "disagree": 0}, "on_each_pair's_order": {"agree": 20, "disagree": 0, "too_close_to_tell": 1}}, "PBE0-D3(BJ) against ωB97M-V": {"on_each_member's_sign": {"agree": 7, "disagree": 0}, "on_each_pair's_order": {"agree": 21, "disagree": 0}, "mean_difference": 0.0514, "mean_absolute_difference_as_percent_of_the_mean_size": 2.4, "mean_absolute_difference_in_changes_between_members_as_percent_of_their_mean_size": 4.6}, "r²SCAN-D4 against ωB97M-V": {"on_each_member's_sign": {"agree": 7, "disagree": 0}, "on_each_pair's_order": {"agree": 21, "disagree": 0}, "mean_difference": 0.0443, "mean_absolute_difference_as_percent_of_the_mean_size": 2.5, "mean_absolute_difference_in_changes_between_members_as_percent_of_their_mean_size": 4.2}, "B2GP-PLYP-D3(BJ) against ωB97M-V": {"on_each_member's_sign": {"agree": 7, "disagree": 0}, "on_each_pair's_order": {"agree": 20, "disagree": 0, "too_close_to_tell": 1}, "mean_difference": 0.0557, "mean_absolute_difference_as_percent_of_the_mean_size": 3.2, "mean_absolute_difference_in_changes_between_members_as_percent_of_their_mean_size": 7.9}, "CCSD(T) against ωB97M-V": {"on_each_member's_sign": {"agree": 7, "disagree": 0}, "on_each_pair's_order": {"agree": 21, "disagree": 0}, "mean_difference": -0.01, "mean_absolute_difference_as_percent_of_the_mean_size": 1.7, "mean_absolute_difference_in_changes_between_members_as_percent_of_their_mean_size": 5.1}}}, {"quantity": "the threshold at 0 K of dissociative ionisation, in eV", "methods_and_checks": ["A threshold is the least energy that an electron has to bring for the parts at rest, with no barrier or resonance calculated, and a negative one means that the step gives out energy. Single points in PySCF, in a triple-zeta basis with diffuse functions (quadruple zeta for CCSD(T)), on ωB97X-D3(BJ) structures, with a shared spin–orbit shift and, unless the value is vertical, zero-point energy. A member may never have been made. Each ion has the lowest form that any start reached. Other isomers weren't searched for, and may lie lower. The check that follows covers only the members that are marked as within it. On 16 measured thresholds of dissociative ionisation (of halomethanes, three hydrides and three carbonyls), ωB97M-V is off by a mean of 0.25 eV (2.1%), which passes the limit of 3% that was set beforehand, as do its trends."], "members": [{"member": "e⁻ + MoCpF2 → MoF2⁺ + Cp + 2 e⁻ (X = Cp)", "note": "The methods disagree on the spin of MoCpF2: the doublet is lower in ωB97M-V, by up to 0.04 eV. The relaxed MoCpF2 is taken as the quartet in every method. ", "ωB97M-V": 12.24, "PBE0-D3(BJ)": 12.31, "r²SCAN-D4": 12.34, "B2GP-PLYP-D3(BJ)": 12.45, "CCSD(T)": 12.51}, {"member": "e⁻ + MoHF2 → MoF2⁺ + H + 2 e⁻ (X = H)", "ωB97M-V": 11.38, "PBE0-D3(BJ)": 11.37, "r²SCAN-D4": 11.54, "B2GP-PLYP-D3(BJ)": 11.36, "CCSD(T)": 11.52}, {"member": "e⁻ + MoMeF2 → MoF2⁺ + CH3 + 2 e⁻ (X = Me)", "ωB97M-V": 11.31, "PBE0-D3(BJ)": 11.39, "r²SCAN-D4": 11.4, "B2GP-PLYP-D3(BJ)": 11.36, "CCSD(T)": 11.45}, {"member": "e⁻ + MoF3 → MoF2⁺ + F + 2 e⁻ (X = F)", "ωB97M-V": 14.12, "PBE0-D3(BJ)": 14.11, "r²SCAN-D4": 14.36, "B2GP-PLYP-D3(BJ)": 14.18, "CCSD(T)": 14.26}, {"member": "e⁻ + MoF2Cl → MoF2⁺ + Cl + 2 e⁻ (X = Cl)", "ωB97M-V": 12.84, "PBE0-D3(BJ)": 12.93, "r²SCAN-D4": 13.1, "B2GP-PLYP-D3(BJ)": 12.91, "CCSD(T)": 12.96}, {"member": "e⁻ + MoF2(NH2) → MoF2⁺ + NH2 + 2 e⁻ (X = NH2, amido)", "ωB97M-V": 12.42, "PBE0-D3(BJ)": 12.49, "r²SCAN-D4": 12.55, "B2GP-PLYP-D3(BJ)": 12.53, "CCSD(T)": 12.61}, {"member": "e⁻ + MoF2(OH) → MoF2⁺ + OH + 2 e⁻ (X = OH, hydroxo)", "ωB97M-V": 13.09, "PBE0-D3(BJ)": 13.12, "r²SCAN-D4": 13.29, "B2GP-PLYP-D3(BJ)": 13.21, "CCSD(T)": 13.29}], "agreement": {"margin": 0.05, "all methods": {"on_each_member's_sign": {"agree": 7, "disagree": 0}, "on_each_pair's_order": {"agree": 20, "disagree": 0, "too_close_to_tell": 1}}, "PBE0-D3(BJ) against ωB97M-V": {"on_each_member's_sign": {"agree": 7, "disagree": 0}, "on_each_pair's_order": {"agree": 20, "disagree": 0, "too_close_to_tell": 1}, "mean_difference": 0.0457, "mean_absolute_difference_as_percent_of_the_mean_size": 0.4, "mean_absolute_difference_in_changes_between_members_as_percent_of_their_mean_size": 4.2}, "r²SCAN-D4 against ωB97M-V": {"on_each_member's_sign": {"agree": 7, "disagree": 0}, "on_each_pair's_order": {"agree": 21, "disagree": 0}, "mean_difference": 0.169, "mean_absolute_difference_as_percent_of_the_mean_size": 1.4, "mean_absolute_difference_in_changes_between_members_as_percent_of_their_mean_size": 6.9}, "B2GP-PLYP-D3(BJ) against ωB97M-V": {"on_each_member's_sign": {"agree": 7, "disagree": 0}, "on_each_pair's_order": {"agree": 20, "disagree": 0, "too_close_to_tell": 1}, "mean_difference": 0.0857, "mean_absolute_difference_as_percent_of_the_mean_size": 0.7, "mean_absolute_difference_in_changes_between_members_as_percent_of_their_mean_size": 7.1}, "CCSD(T) against ωB97M-V": {"on_each_member's_sign": {"agree": 7, "disagree": 0}, "on_each_pair's_order": {"agree": 21, "disagree": 0}, "mean_difference": 0.171, "mean_absolute_difference_as_percent_of_the_mean_size": 1.4, "mean_absolute_difference_in_changes_between_members_as_percent_of_their_mean_size": 5.0}}}, {"quantity": "the threshold at 0 K of dissociative attachment, with the electron on what remains, in eV", "methods_and_checks": ["A threshold is the least energy that an electron has to bring for the parts at rest, with no barrier or resonance calculated, and a negative one means that the step gives out energy. Single points in PySCF, in a triple-zeta basis with diffuse functions (quadruple zeta for CCSD(T)), on ωB97X-D3(BJ) structures, with a shared spin–orbit shift and, unless the value is vertical, zero-point energy. A member may never have been made. Each ion has the lowest form that any start reached. Other isomers weren't searched for, and may lie lower. Thresholds of attachment aren't checked against measurements."], "members": [{"member": "e⁻ + MoCpF2 → MoF2⁻ + Cp (X = Cp)", "note": "The methods disagree on the spin of MoCpF2: the doublet is lower in ωB97M-V, by up to 0.04 eV. The relaxed MoCpF2 is taken as the quartet in every method. Its own record has more doubts.", "ωB97M-V": 2.28, "PBE0-D3(BJ)": 2.15, "r²SCAN-D4": 2.12, "B2GP-PLYP-D3(BJ)": 2.33, "CCSD(T)": 2.24}, {"member": "e⁻ + MoHF2 → MoF2⁻ + H (X = H)", "note": "The quartet of MoF2⁻ lies too close to its sextet to be sure of its spin.", "ωB97M-V": 1.42, "PBE0-D3(BJ)": 1.21, "r²SCAN-D4": 1.31, "B2GP-PLYP-D3(BJ)": 1.25, "CCSD(T)": 1.25}, {"member": "e⁻ + MoMeF2 → MoF2⁻ + CH3 (X = Me)", "note": "The quartet of MoF2⁻ lies too close to its sextet to be sure of its spin.", "ωB97M-V": 1.36, "PBE0-D3(BJ)": 1.23, "r²SCAN-D4": 1.18, "B2GP-PLYP-D3(BJ)": 1.25, "CCSD(T)": 1.18}, {"member": "e⁻ + MoF3 → MoF2⁻ + F (X = F)", "note": "The quartet of MoF2⁻ lies too close to its sextet to be sure of its spin.", "ωB97M-V": 4.16, "PBE0-D3(BJ)": 3.94, "r²SCAN-D4": 4.14, "B2GP-PLYP-D3(BJ)": 4.07, "CCSD(T)": 3.99}, {"member": "e⁻ + MoF2Cl → MoF2⁻ + Cl (X = Cl)", "note": "The quartet of MoF2⁻ lies too close to its sextet to be sure of its spin.", "ωB97M-V": 2.88, "PBE0-D3(BJ)": 2.76, "r²SCAN-D4": 2.88, "B2GP-PLYP-D3(BJ)": 2.8, "CCSD(T)": 2.69}, {"member": "e⁻ + MoF2(NH2) → MoF2⁻ + NH2 (X = NH2, amido)", "note": "The quartet of MoF2⁻ lies too close to its sextet to be sure of its spin.", "ωB97M-V": 2.46, "PBE0-D3(BJ)": 2.32, "r²SCAN-D4": 2.32, "B2GP-PLYP-D3(BJ)": 2.41, "CCSD(T)": 2.34}, {"member": "e⁻ + MoF2(OH) → MoF2⁻ + OH (X = OH, hydroxo)", "note": "The quartet of MoF2⁻ lies too close to its sextet to be sure of its spin.", "ωB97M-V": 3.14, "PBE0-D3(BJ)": 2.96, "r²SCAN-D4": 3.06, "B2GP-PLYP-D3(BJ)": 3.09, "CCSD(T)": 3.02}], "agreement": {"margin": 0.05, "all methods": {"on_each_member's_sign": {"agree": 7, "disagree": 0}, "on_each_pair's_order": {"agree": 20, "disagree": 0, "too_close_to_tell": 1}}, "PBE0-D3(BJ) against ωB97M-V": {"on_each_member's_sign": {"agree": 7, "disagree": 0}, "on_each_pair's_order": {"agree": 20, "disagree": 0, "too_close_to_tell": 1}, "mean_difference": -0.161, "mean_absolute_difference_as_percent_of_the_mean_size": 6.4, "mean_absolute_difference_in_changes_between_members_as_percent_of_their_mean_size": 4.1}, "r²SCAN-D4 against ωB97M-V": {"on_each_member's_sign": {"agree": 7, "disagree": 0}, "on_each_pair's_order": {"agree": 21, "disagree": 0}, "mean_difference": -0.0986, "mean_absolute_difference_as_percent_of_the_mean_size": 3.9, "mean_absolute_difference_in_changes_between_members_as_percent_of_their_mean_size": 7.1}, "B2GP-PLYP-D3(BJ) against ωB97M-V": {"on_each_member's_sign": {"agree": 7, "disagree": 0}, "on_each_pair's_order": {"agree": 20, "disagree": 0, "too_close_to_tell": 1}, "mean_difference": -0.0714, "mean_absolute_difference_as_percent_of_the_mean_size": 3.4, "mean_absolute_difference_in_changes_between_members_as_percent_of_their_mean_size": 6.6}, "CCSD(T) against ωB97M-V": {"on_each_member's_sign": {"agree": 7, "disagree": 0}, "on_each_pair's_order": {"agree": 21, "disagree": 0}, "mean_difference": -0.141, "mean_absolute_difference_as_percent_of_the_mean_size": 5.6, "mean_absolute_difference_in_changes_between_members_as_percent_of_their_mean_size": 5.0}}}]}